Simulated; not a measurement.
{"formula": "La8Bi5Sb", "space_group": "I-4", "property": "plasma frequency and Fermi velocity", "method": {"name": "r²SCAN+rVV10", "program": "The DFT code and BoltzTraP2 26.3.1", "known_error": "In our tests on 28 metals, its plasma frequencies missed the measured ones by 13% in the median and were mostly too high, most of all in the magnets Fe and FeSn, at 1.7 and 2.6 times the measured."}, "notes": ["BoltzTraP2 interpolated the bands from 186 irreducible k-points. The sums over the Fermi surface are at 300 K, without spin–orbit coupling. The plasma frequency is Drude's, unscreened. All electrons are taken to have one mean free path λ, which isn't calculated. Correlations that make electrons heavier are left out.", "These are the figures of the magnetic order that is given, and can change much with that order."], "caution": "The crystal's structure or ground state is in some doubt; see the notes after the results.", "values": {"plasma_frequency_eV": 1.3, "rms_fermi_velocity_1e5_m_per_s": 1.58, "resistivity_times_mean_free_path_1e-16_ohm_m2": 53.6, "lowest_plasma_frequency_eV": 1.24, "highest_plasma_frequency_eV": 1.33, "resistivity_times_mean_free_path_along_best_axis_1e-16_ohm_m2": 50.8, "resistivity_times_mean_free_path_along_worst_axis_1e-16_ohm_m2": 60.4, "spin_polarisation_of_current_percent": 11}, "structure": {"cell": {"a": 9.824, "c": 9.844}, "sites": [["La", "8g", 0.0696, 0.3217, 0.9476], ["La", "8g", 0.0712, 0.1838, 0.3031], ["Bi", "2a", 0, 0, 0], ["Bi", "8g", 0.1231, 0.2487, 0.6259], ["Sb", "2c", 0, 0.5, 0.25]], "relaxed_in": "r²SCAN+rVV10", "starting_structure": "a calculated one from the Alexandria database"}, "ground_state": {"method": "r²SCAN+rVV10", "program": "dft", "energy_above_hull_meV_per_atom": 17, "magnetic_order": "ferromagnetic"}, "notes_on_the_results": {"notes": ["The plasma frequency is 1.33 eV in the ab plane and 1.24 along c, with a root mean square of 1.30.", "The resistivity times λ is 50.8 × 10⁻¹⁶ Ω m² in the ab plane and 60.4 along c, with a harmonic mean of 53.6.", "The mean plasma frequency is 0.97 eV for the majority spin and 0.87 eV for the minority spin, which add in squares. In these sums the two spins have 0.33 and 0.55 states per eV and atom, with root-mean-square velocities of 1.93 and 1.34 × 10⁵ m/s. With one relaxation time, the current's spin polarisation is 11%, in favour of the majority spin.", "The remaining notes are on the crystal's structure and ground state.", "DFT often gives a metal weak moments that the real one lacks, so this one's may not be real."]}, "run_times": {"this_property": ["r²SCAN+rVV10 single point with band energies, 5 runs (14 atoms, 192 k-points, spin-polarised): from 79 s (bands at 32 k-points) to 6.0 min (bands at 320 k-points) on 16 vCPUs, summing to 16 min.", "BoltzTraP2, band interpolation and Boltzmann transport, 3 runs (14 atoms, 16 bands): from 3 s (75 irreducible k-points) to 4 s (32 irreducible k-points) on 4 vCPUs (AMD EPYC), summing to 10 s.", "Together these used 4.1 vCPU-hours."]}}